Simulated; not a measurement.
{"formula": "Ba2CmMoO6", "space_group": "P-1", "property": "electric field gradients and quadrupole couplings", "method": {"name": "r²SCAN+U (U = 2.7 eV on Mo)", "program": "dft", "known_error": "In our tests on 74 crystals, none a known magnet or with a U, 83 quadrupole couplings lay typically 10% from the measured ones, but small ones can be far off, and in four salts with nearly degenerate d orbitals Fe's Mössbauer splittings were mostly 1.6 to 3 times too large."}, "notes": ["The gradients are for atoms at rest. Vzz is the tensor's principal value of largest size. A coupling is the size of eQVzz/h, for the isotope's tabulated quadrupole moment Q (Stone, IAEA, INDC(NDS)-0833, 2021). A site's number counts its element's sites in the structure's order.", "Spin–orbit coupling is left out, which can move the gradients at and beside Cm. In our tests it moved some heavy elements' by next to nothing, and Bi's in Bi₂Se₃ by over half.", "The gradients are those of the magnetic state, whose order, uneven filling of the orbitals or slight distortion can give a site a gradient or an asymmetry that the structure's symmetry forbids. Where it makes a site's atoms differ, the largest is given. An NQR line leaves out the hyperfine field of that order, which would split it.", "The remaining notes are on the crystal's structure and ground state.", "Nearly all the compounds of Cm from which the hull is built are copies of like elements' compounds, so a missing competing phase is likelier than usual.", "The gap in r²SCAN+U may be too narrow, but a U on Mo or W can also open a gap in a crystal that is really a metal.", "r²SCAN+U can choose the wrong magnetic order, or give one to a crystal that really has none.", "With a U, an order of the d orbitals can distort a crystal far more than it really does."], "caution": "Some of these results are doubtful; see the notes after them.", "values": {"sites": {"Ba": {"Vzz_1e21_V_per_m2": 4.19, "asymmetry": 0.95, "isotope": "137Ba", "quadrupole_coupling_size_MHz": 23.9, "highest_NQR_line_MHz": 13.6}, "Cm": {"Vzz_1e21_V_per_m2": null}, "Mo": {"Vzz_1e21_V_per_m2": 6.58, "asymmetry": 0.16, "isotope": "95Mo", "quadrupole_coupling_size_MHz": 3.5, "highest_NQR_line_MHz": 1.04}, "O1": {"Vzz_1e21_V_per_m2": -2.26, "asymmetry": 0.92, "Vzz_axis": "at 89° to its shortest bond (to Mo)", "isotope": "17O", "quadrupole_coupling_size_MHz": 1.4, "highest_NQR_line_MHz": 0.375}, "O2": {"Vzz_1e21_V_per_m2": -2.25, "asymmetry": 0.6, "Vzz_axis": "at 89° to its shortest bond (to Mo)", "isotope": "17O", "quadrupole_coupling_size_MHz": 1.39, "highest_NQR_line_MHz": 0.394}, "O3": {"Vzz_1e21_V_per_m2": 0.43, "asymmetry": 0.75, "Vzz_axis": "at 88° to its shortest bond (to Mo)", "isotope": "17O", "quadrupole_coupling_size_MHz": 0.265, "highest_NQR_line_MHz": 0.073}}}, "structure": {"cell": {"a": 5.973, "b": 5.991, "c": 6.013, "alpha": 119.08, "beta": 119.24, "gamma": 91.11}, "sites": [["Ba", "2i", 0.2484, 0.7448, 0.4954], ["Cm", "1a", 0, 0, 0], ["Mo", "1e", 0.5, 0.5, 0], ["O", "2i", 0.2293, 0.6964, 0.0035], ["O", "2i", 0.2756, 0.2827, 0.532], ["O", "2i", 0.3014, 0.2261, 0.9771]], "relaxed_in": "r²SCAN+U (U = 2.7 eV on Mo)", "starting_structure": "a calculated one, made by putting other elements into a structure from the Materials Project or the Crystallography Open Database, with its cell estimated from like compounds, by learned potentials and a fit to DFT's volumes"}, "ground_state": {"method": "r²SCAN+U", "program": "dft", "energy_above_hull_meV_per_atom": 0, "magnetic_order": "antiferromagnetic"}, "notes_on_the_results": {"notes": ["In 10²¹ V/m², Vzz comes out as +13.8 (asymmetry 0.47) at Cm. That isn't given as a value, since the f shell may be partly filled, and this calculation can't be relied on for which of its orbitals are filled.", "By Löwdin's projections, O1's p orbital along the axis of Vzz holds 1.70 electrons, and the two across it 1.63 each on average; O2's p orbital along the axis of Vzz holds 1.70 electrons, and the two across it 1.63 each on average; O3's p orbital along the axis of Vzz holds 1.64 electrons, and the two across it 1.64 each on average. These counts move charge from anions to cations, so they compare only between sites with like neighbours, and to about 0.03 electron. In our tests an imbalance of under 0.2 electron followed the gradient poorly.", "Where the asymmetry is near 1, Vzz's sign and axis say little.", "The remaining notes are on the crystal's structure and ground state.", "The crystal's relaxation began in space group I4/m with 10 atoms in the primitive cell, and didn't keep that symmetry.", "The electrons with a U may settle in several states, and this is the lowest that a search found in this cell."]}, "run_times": {"this_property": ["r²SCAN+U single point with electric field gradients (20 atoms, 144 k-points, spin-polarised): 1.8 min on 16 vCPUs (Intel Xeon).", "r²SCAN+U single point (20 atoms, 144 k-points, spin-polarised): 48 s on 16 vCPUs (AMD EPYC).", "Together these used 42 vCPU-minutes."]}}